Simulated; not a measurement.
{"formula": "BaLaPd4In2", "space_group": "P-6m2", "property": "electric field gradients and quadrupole couplings", "method": {"name": "r²SCAN", "program": "our DFT code", "known_error": "In our tests on 74 crystals, 83 quadrupole couplings of various elements lay typically 10% from the measured ones, and within 25% four times in five, though small ones can be far off."}, "notes": ["The gradients are for atoms at rest. Vzz is the tensor's principal value of largest size. A coupling is the size of eQVzz/h, for the isotope's tabulated quadrupole moment Q (Stone, IAEA, INDC(NDS)-0833, 2021). A site's number counts its element's sites in the structure's order.", "Spin–orbit coupling is left out, which can move the gradients at and beside In. In our tests it moved some heavy elements' by next to nothing, and Bi's in Bi₂Se₃ by over half."], "caution": "Some of these results are doubtful; see the notes after them.", "values": {"sites": {"Ba": {"Vzz_1e21_V_per_m2": -13.5, "asymmetry": 0.0, "isotope": "137Ba", "quadrupole_coupling_size_MHz": 76.8, "highest_NQR_line_MHz": 38.4}, "La": {"Vzz_1e21_V_per_m2": -5.78, "asymmetry": 0.0, "isotope": "139La", "quadrupole_coupling_size_MHz": 28.8, "highest_NQR_line_MHz": 6.17}, "Pd1": {"Vzz_1e21_V_per_m2": 3.48, "asymmetry": 0.0, "isotope": "105Pd", "quadrupole_coupling_size_MHz": 55.5, "highest_NQR_line_MHz": 16.6}, "Pd2": {"Vzz_1e21_V_per_m2": 11.8, "asymmetry": 0.0, "isotope": "105Pd", "quadrupole_coupling_size_MHz": 189, "highest_NQR_line_MHz": 56.7}, "In": {"Vzz_1e21_V_per_m2": 19.7, "asymmetry": 0.0, "Vzz_axis": "along c", "isotope": "115In", "quadrupole_coupling_size_MHz": 367, "highest_NQR_line_MHz": 61.2}}}, "structure": {"cell": {"a": 4.656, "c": 10.208}, "sites": [["Ba", "1a", 0, 0, 0], ["La", "1d", "1/3", "2/3", 0.5], ["Pd", "2g", 0, 0, 0.3342], ["Pd", "2h", "1/3", "2/3", 0.2136], ["In", "2i", "2/3", "1/3", 0.2653]], "relaxed_in": "r²SCAN", "starting_structure": "a calculated one from the Open Quantum Materials Database"}, "ground_state": {"method": "r²SCAN", "program": "our DFT code", "energy_above_hull_meV_per_atom": 14, "magnetic_order": "none"}, "notes_on_the_results": {"notes": ["By Löwdin's projections, In's p orbital along the axis of Vzz holds 0.60 electrons, and the two across it 0.78 each on average. These counts move charge from anions to cations, so they compare only between sites with like neighbours, and to about 0.03 electron. In our tests an imbalance of under 0.2 electron followed the gradient poorly.", "The gradient at Pd1 and Pd2 is what is left of large parts that cancel. In our repeats of gradients over 0.3 × 10²¹ V/m² that passed our other checks, our DFT code's and VASP's sizes differed by over a quarter at 3 of 36 sites of Pd and 12 of 55 of Pt.", "At Ba, La, Pd1 and Pd2, a coarser mesh of k-points may change the gradient by up to a quarter, or by 0.04 × 10²¹ V/m² where it is small."]}, "run_times": {"this_property": ["Our DFT code, r²SCAN single point with electric field gradients (8 atoms, 2,400 k-points): 21 s on 16 vCPUs (AMD EPYC).", "Our DFT code, r²SCAN single point with electric field gradients (8 atoms, 1,372 k-points): 36 s on 4 vCPUs (AMD EPYC).", "Our DFT code, r²SCAN single point (8 atoms, 605 k-points): 29 s on 4 vCPUs (AMD EPYC).", "Together these used 9.9 vCPU-minutes."]}}